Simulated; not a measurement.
{"material": "amorphous SiO₂/largely crystalline HfO₂ with an oxide layer of 50% Nb and 50% Sn", "family": "dipole layers between amorphous silica and largely crystalline hafnia", "design": {"dopant": "Sn", "codopant": "Nb", "share": 50}, "added_cations_1e14_per_cm2": {"Nb": 3.63, "Sn": 3.63}, "method": "Learned potentials made this structure. NEP89 quenched the two films, and PET-MAD relaxed them, and then, with every mass set to 25 u, melted the middle of the stack at 5000 K, held it at 3200 K for 4.5 ps, cooled it to 1400 K in 9 ps and then to 100 K, and relaxed it. r²SCAN at 500 eV (PAW, Γ point, dipole correction) then relaxed it for up to 12 steps, towards 0.12 eV/Å. Atoms tagged 0 stayed where the potentials put them, and those tagged 2 moved as one body. The undoped stacks' and crystalline oxides' values were calculated beforehand in the DFT code, with the same PAW files. A threshold shift is the vacuum step of a blank, which is the same stack with a layer of HfO₂, less this stack's.", "check_against_measurements": "This method missed its check: for six elements, differences between mean shifts were 0.32 V off, where 0.25 was allowed and predicting no change gives 0.44. That supports a large change's direction, and not its size. The other quantities are unchecked. No measured shift was compared for Nb. No measured shift was compared for Sn.", "limits": "There is no silicon channel, gate metal or fixed charge, and the layer was put at the interface by hand. The potentials have no explicit long-range electrostatics. PET-MAD's energies favour large dipoles more than r²SCAN's do, so it probably exaggerates differences between layers. The slab's free faces can set its gap. The melt's height is fixed by an assumed volume for each oxide, which the added thickness mostly repeats.", "note": "This is one small glass. Its step scatters from glass to glass by 0.6 to 1.2 V, depending on the layer, so only the mean of many is a prediction. A state's shares are as the DFT code divides it among the atoms, and another division would give other shares.", "zero_of_the_shifts": "The blank only adds HfO₂ to HfO₂, which should shift nothing, yet its vacuum step lies 0.26 ± 0.05 V from that of the stack with no layer, for an unknown cause. So the zero of these shifts is unsure by about that much, and those from the blank were mostly more negative than the measured ones. This layer's mean shift is negative from the blank and positive from the stack with no layer, so the calculation doesn't show which way it moves a threshold.", "threshold_shift_of_all_cells_V": {"mean": -0.095, "standard_error": 0.073, "cells": 119, "mean_from_the_stack_with_no_layer": 0.182}, "r2SCAN": {"vacuum_step_hafnia_less_silica_eV": -1.424, "slab_gap_eV": 3.166, "highest_filled_state_shares": {"O": 0.52, "Si": 0.03, "Hf": 0.0, "Nb": 0.0, "Sn": 0.45}, "lowest_empty_state_shares": {"O": 0.47, "Si": 0.01, "Hf": 0.02, "Nb": 0.26, "Sn": 0.23}, "threshold_shift_V": -0.221, "largest_force_left_eV_per_angstrom": 0.442, "dopants": {"Nb": {"effective_coordination_number": 4.8, "oxygen_bond_angstrom": 1.921, "share_of_its_oxygens_on_Si": 0.1, "share_of_its_oxygens_on_Hf": 0.71}, "Sn": {"effective_coordination_number": 4.11, "oxygen_bond_angstrom": 2.021, "share_of_its_oxygens_on_Si": 0.5, "share_of_its_oxygens_on_Hf": 0.07}}, "Si_O_Si_bridges": 41, "oxygens_on_one_Si": 13, "O_O_bonds": 1}, "structure_from_the_learned_potentials": {"cell_angstrom": [10.5, 10.5, 30.0], "elements": "O O O O O O Si Si Si O O O Si O Si Si Si Si O O O O O Si O O O Si O O Si O O O Si O O O Si O O Si O O O O O Si Si O Si O O O O O Si O O Si O Si O Si Si Si O O Si O O O O Hf Hf O Hf Hf O O Hf O O O Hf O O O O O O O Hf O Hf O O O O O Hf Hf O O O Hf Hf Hf O Hf O Hf O O O Hf O Hf O O O O O Hf O O O O O Hf O O Hf O Hf O O O Hf O O Hf Hf O Nb O Nb O Sn Sn Sn O O O O O O O O O O O Sn O O O Nb Nb O O", "tags": "11001100000011010001100001110101101101101100000100001011100001010101011112222112122221212122212121222122211211112112121221211112221211111111221211111111111111111111111111", "positions_angstrom": [[1.707, 6.538, 10.641], [3.666, 5.277, 11.289], [2.245, 6.961, 6.256], [9.739, 0.756, 5.469], [0.582, 1.336, 11.311], [6.469, 10.101, 10.818], [4.377, 3.445, 7.037], [8.325, 4.834, 6.817], [2.793, 5.748, 7.184], [3.972, 4.904, 6.405], [1.731, 2.239, 9.107], [9.006, 8.667, 5.797], [2.64, 1.558, 16.635], [7.836, 0.009, 13.283], [6.05, 4.673, 9.045], [7.73, 0.215, 11.689], [5.438, 9.182, 6.873], [8.047, 7.608, 6.594], [8.058, 1.578, 7.24], [3.005, 2.229, 11.495], [4.11, 7.794, 10.832], [2.16, 9.079, 8.006], [0.265, 2.458, 7.046], [9.608, 6.411, 8.828], [4.755, 3.789, 8.597], [7.183, 3.873, 9.9], [4.635, 6.757, 16.086], [0.084, 10.246, 11.366], [3.973, 8.956, 6.198], [0.073, 5.721, 12.713], [6.451, 1.424, 7.117], [7.693, 1.777, 11.348], [3.739, 3.872, 13.469], [10.213, 9.863, 7.676], [0.546, 5.571, 11.171], [0.958, 3.978, 10.981], [1.187, 9.284, 5.599], [5.668, 6.034, 9.74], [4.378, 2.808, 12.477], [9.506, 5.06, 7.93], [9.667, 5.935, 10.362], [3.832, 5.432, 12.905], [5.422, 9.258, 8.516], [1.712, 4.614, 7.656], [3.032, 2.526, 6.923], [6.487, 8.022, 6.467], [5.645, 2.652, 6.405], [3.31, 6.549, 10.195], [9.346, 2.083, 6.38], [3.34, 6.514, 8.496], [2.411, 8.58, 6.47], [6.914, 4.845, 7.664], [2.959, 0.743, 15.276], [8.411, 7.38, 8.203], [0.802, 9.484, 10.138], [9.025, 10.123, 10.946], [1.495, 2.498, 10.684], [0.404, 7.352, 8.6], [8.251, 6.157, 5.88], [1.647, 2.975, 7.678], [6.047, 0.08, 6.314], [3.641, 0.557, 11.783], [5.942, 1.275, 8.65], [7.227, 3.284, 11.372], [10.173, 9.781, 6.055], [5.504, 10.487, 9.552], [8.738, 3.546, 5.896], [4.074, 0.236, 10.281], [0.667, 8.96, 8.62], [5.69, 3.451, 11.865], [2.706, 10.104, 12.576], [4.754, 1.257, 12.759], [8.189, 5.802, 14.576], [1.92, 4.517, 22.999], [8.917, 4.511, 23.005], [0.168, 0.376, 22.707], [0.174, 7.101, 24.1], [7.068, 8.27, 20.432], [5.452, 9.667, 20.856], [7.171, 5.626, 22.72], [8.97, 0.187, 18.708], [7.171, 0.377, 22.714], [5.423, 5.957, 24.531], [0.153, 3.098, 22.516], [3.67, 1.848, 24.1], [8.587, 6.947, 20.363], [1.918, 0.708, 24.517], [3.594, 9.618, 19.026], [5.417, 3.145, 24.484], [1.778, 9.431, 20.873], [1.928, 8.401, 24.463], [3.687, 8.35, 22.511], [0.165, 1.849, 24.099], [0.074, 1.014, 14.889], [3.678, 7.103, 24.099], [2.17, 3.068, 16.327], [8.924, 8.398, 24.477], [6.289, 1.747, 17.548], [1.924, 5.961, 24.523], [1.912, 3.147, 24.466], [5.424, 9.762, 22.995], [0.024, 8.062, 20.314], [8.92, 0.703, 24.525], [3.673, 0.377, 22.705], [5.428, 8.399, 24.475], [6.971, 2.987, 20.404], [5.334, 0.333, 18.746], [5.423, 4.512, 23.008], [2.236, 7.014, 19.878], [3.721, 3.29, 20.371], [1.864, 4.364, 20.89], [8.593, 5.557, 18.797], [5.415, 0.702, 24.523], [8.41, 2.802, 14.884], [8.999, 1.676, 17.142], [7.168, 1.849, 24.107], [7.737, 1.312, 19.785], [8.919, 9.762, 22.998], [6.834, 7.971, 15.082], [8.926, 5.955, 24.529], [3.678, 3.098, 22.518], [5.348, 6.0, 13.209], [3.675, 5.625, 22.715], [1.82, 0.242, 19.19], [3.456, 4.541, 18.83], [5.416, 4.283, 20.972], [10.496, 6.283, 19.052], [8.911, 3.146, 24.483], [7.166, 3.096, 22.522], [1.922, 9.767, 22.991], [8.973, 9.443, 20.819], [0.17, 5.623, 22.714], [3.798, 8.228, 20.425], [10.402, 1.238, 19.681], [0.339, 3.017, 20.408], [8.96, 4.028, 20.629], [5.17, 1.908, 20.068], [9.069, 4.289, 17.201], [0.183, 2.93, 16.692], [5.43, 7.199, 20.062], [0.168, 8.348, 22.514], [7.176, 7.103, 24.106], [8.66, 0.634, 15.008], [7.177, 8.347, 22.517], [6.964, 8.574, 16.828], [0.133, 9.328, 18.783], [9.342, 4.709, 13.746], [2.219, 1.851, 20.327], [6.103, 7.37, 11.246], [2.82, 7.084, 15.494], [1.553, 10.25, 14.255], [7.12, 2.068, 15.063], [1.683, 8.625, 15.349], [7.203, 9.491, 18.804], [0.196, 9.692, 12.866], [8.258, 4.059, 12.329], [0.017, 3.921, 14.909], [2.728, 6.272, 13.7], [7.522, 6.95, 17.754], [8.442, 9.772, 16.517], [3.613, 1.298, 17.912], [1.2, 1.035, 17.354], [6.195, 6.08, 15.038], [7.09, 4.069, 18.703], [6.296, 4.369, 16.009], [0.725, 3.803, 18.553], [7.352, 3.12, 16.91], [1.872, 5.508, 18.708], [5.458, 9.571, 17.024], [1.915, 6.162, 16.993]]}, "structure_after_r2SCAN": {"cell_angstrom": [10.5, 10.5, 30.0], "elements": "O O O O O O Si Si Si O O O Si O Si Si Si Si O O O O O Si O O O Si O O Si O O O Si O O O Si O O Si O O O O O Si Si O Si O O O O O Si O O Si O Si O Si Si Si O O Si O O O O Hf Hf O Hf Hf O O Hf O O O Hf O O O O O O O Hf O Hf O O O O O Hf Hf O O O Hf Hf Hf O Hf O Hf O O O Hf O Hf O O O O O Hf O O O O O Hf O O Hf O Hf O O O Hf O O Hf Hf O Nb O Nb O Sn Sn Sn O O O O O O O O O O O Sn O O O Nb Nb O O", "tags": "11001100000011010001100001110101101101101100000100001011100001010101011112222112122221212122212121222122211211112112121221211112221211111111221211111111111111111111111111", "positions_angstrom": [[1.672, 6.601, 10.637], [3.601, 5.309, 11.265], [2.245, 6.961, 6.256], [9.739, 0.756, 5.469], [0.452, 1.4, 11.263], [6.346, 10.224, 10.813], [4.377, 3.445, 7.037], [8.325, 4.834, 6.817], [2.793, 5.748, 7.184], [3.972, 4.904, 6.405], [1.731, 2.239, 9.107], [9.006, 8.667, 5.797], [2.298, 1.803, 16.37], [7.654, -0.165, 13.183], [6.05, 4.673, 9.045], [7.627, 0.27, 11.657], [5.438, 9.182, 6.873], [8.047, 7.608, 6.594], [8.058, 1.578, 7.24], [2.882, 2.224, 11.487], [4.099, 7.818, 10.804], [2.16, 9.079, 8.006], [0.265, 2.458, 7.046], [9.608, 6.411, 8.828], [4.755, 3.789, 8.597], [7.125, 3.728, 9.84], [4.469, 6.973, 16.075], [-0.062, 10.32, 11.265], [3.973, 8.956, 6.198], [0.03, 5.82, 12.702], [6.451, 1.424, 7.117], [7.679, 1.872, 11.624], [3.643, 3.876, 13.433], [10.213, 9.863, 7.676], [0.523, 5.625, 11.166], [0.914, 4.029, 10.967], [1.187, 9.284, 5.599], [5.734, 5.998, 9.816], [4.242, 2.769, 12.464], [9.506, 5.06, 7.93], [9.636, 5.959, 10.363], [3.778, 5.437, 12.885], [5.422, 9.258, 8.516], [1.712, 4.614, 7.656], [3.032, 2.526, 6.923], [6.487, 8.022, 6.467], [5.645, 2.652, 6.405], [3.274, 6.584, 10.193], [9.346, 2.083, 6.38], [3.34, 6.514, 8.496], [2.411, 8.58, 6.47], [6.914, 4.845, 7.664], [2.609, 0.995, 15.0], [8.411, 7.38, 8.203], [0.729, 9.525, 10.114], [8.892, 10.271, 10.799], [1.415, 2.533, 10.665], [0.404, 7.352, 8.6], [8.251, 6.157, 5.88], [1.647, 2.975, 7.678], [6.047, 0.08, 6.314], [3.504, 0.534, 11.738], [5.942, 1.275, 8.65], [7.07, 3.293, 11.357], [10.173, 9.781, 6.055], [5.411, 10.514, 9.526], [8.738, 3.546, 5.896], [3.964, 0.254, 10.227], [0.667, 8.96, 8.62], [5.505, 3.378, 11.731], [2.513, 10.103, 12.486], [4.603, 1.214, 12.744], [8.051, 5.973, 14.578], [1.198, 4.591, 22.682], [8.195, 4.585, 22.688], [-0.554, 0.45, 22.39], [-0.548, 7.175, 23.783], [6.307, 8.279, 20.148], [4.71, 9.719, 20.557], [6.45, 5.7, 22.403], [8.161, 0.252, 18.504], [6.45, 0.451, 22.397], [4.701, 6.031, 24.214], [-0.569, 3.171, 22.199], [2.948, 1.922, 23.783], [7.842, 6.984, 19.962], [1.196, 0.782, 24.2], [2.837, 9.817, 18.68], [4.695, 3.219, 24.167], [1.063, 9.461, 20.581], [1.207, 8.475, 24.146], [2.966, 8.424, 22.194], [-0.557, 1.923, 23.782], [-0.311, 0.966, 14.808], [2.956, 7.177, 23.782], [1.667, 3.254, 16.051], [8.202, 8.472, 24.16], [6.107, 1.593, 17.514], [1.202, 6.035, 24.206], [1.19, 3.221, 24.149], [4.702, 9.836, 22.678], [-0.708, 8.085, 19.995], [8.198, 0.777, 24.208], [2.951, 0.451, 22.388], [4.706, 8.473, 24.158], [6.308, 3.065, 20.095], [4.658, 0.424, 18.44], [4.701, 4.586, 22.691], [1.534, 7.086, 19.67], [3.066, 3.287, 20.057], [1.174, 4.44, 20.573], [7.975, 5.592, 18.427], [4.693, 0.776, 24.206], [7.802, 2.679, 14.64], [8.583, 1.662, 16.9], [6.446, 1.923, 23.79], [7.212, 1.376, 19.814], [8.197, 9.836, 22.681], [6.412, 8.137, 14.766], [8.205, 6.029, 24.212], [2.956, 3.172, 22.202], [5.292, 5.99, 13.174], [2.954, 5.699, 22.398], [0.975, 0.262, 18.959], [2.839, 4.598, 18.566], [4.719, 4.346, 20.652], [9.853, 6.375, 18.697], [8.189, 3.22, 24.166], [6.444, 3.17, 22.205], [1.2, 9.84, 22.674], [8.251, 9.459, 20.496], [-0.552, 5.697, 22.397], [3.064, 8.39, 20.098], [9.721, 1.334, 19.322], [-0.349, 3.105, 20.097], [8.303, 4.149, 20.313], [4.561, 1.936, 19.856], [8.541, 4.25, 16.886], [-0.275, 2.911, 16.431], [4.651, 7.298, 19.67], [-0.554, 8.422, 22.197], [6.454, 7.176, 23.789], [8.268, 0.573, 14.916], [6.456, 8.421, 22.2], [6.202, 8.64, 16.527], [-0.611, 9.404, 18.497], [9.096, 4.921, 13.557], [1.528, 1.9, 20.014], [6.073, 7.399, 11.281], [2.64, 7.226, 15.424], [1.27, 10.344, 14.126], [6.578, 1.892, 14.929], [1.508, 8.754, 15.244], [6.422, 9.487, 18.542], [-0.006, 9.705, 12.735], [7.93, 4.34, 12.217], [-0.503, 3.752, 14.581], [2.699, 6.316, 13.684], [6.93, 6.888, 17.238], [7.767, 9.802, 16.407], [3.43, 1.732, 17.503], [0.925, 1.164, 17.122], [6.068, 6.156, 15.054], [6.514, 4.099, 18.361], [5.859, 4.322, 15.712], [0.132, 3.891, 18.265], [6.917, 3.069, 16.625], [1.28, 5.581, 18.474], [4.737, 9.709, 16.668], [1.554, 6.319, 16.803]]}, "run_times": ["melt and quench of 2 cells with the learned potential PET-MAD, 64 runs (170 atoms): 2,131 to 8,545 s each on 4 vCPUs (AMD EPYC, Intel Xeon).", "r²SCAN relaxation, 128 runs (170 atoms): 104 to 881 s each on 16 vCPUs (AMD EPYC, Intel Xeon).", "HSE06 single point, 3 runs (170 atoms): 659 to 1,040 s each on 16 vCPUs (AMD EPYC, Intel Xeon)."]}